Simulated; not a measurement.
{"formula": "CaBi3O4Br3", "space_group": "I4mm", "property": "Bader charges", "method": {"name": "r²SCAN+rVV10, with Bader's analysis of the density", "program": "our DFT code", "known_error": "In our tests on over 100 crystals, our DFT code's and VASP's mean charges of an element differed by 0.01 e in the median, and by about 0.3 e at most, in perchlorates, where our DFT code's match a calculation with all the electrons."}, "notes": ["Sites are numbered by element in the order of the structure's list, and are given only where an element's atoms differ by 0.05 e or more.", "A Bader charge is not an oxidation state: in a salt it's usually smaller, and in an alloy it also counts how the atoms share the space.", "Our own script averages the atoms' charges, and gives any maximum of the density on a bond between two like atoms of a non-metal or metalloid to those atoms.", "The values leave out spin–orbit coupling.", "The remaining notes are on the crystal's structure and ground state.", "The gap in r²SCAN+rVV10 is typically 20 to 30% too narrow, by our tests.", "With spin–orbit coupling a gap in r²SCAN+rVV10 is usually too narrow, so it needn't be nearer the real one than the gap without."], "structure": {"cell": {"a": 3.922, "c": 28.504}, "sites": [["Ca", "2a", 0, 0, 0], ["Bi", "2a", 0, 0, 0.2719], ["Bi", "2a", 0, 0, 0.4202], ["Bi", "2a", 0, 0, 0.6844], ["O", "4b", 0, 0.5, 0.2307], ["O", "4b", 0, 0.5, 0.4546], ["Br", "2a", 0, 0, 0.136], ["Br", "2a", 0, 0, 0.5528], ["Br", "2a", 0, 0, 0.8323]], "relaxed_in": "r²SCAN+rVV10", "starting_structure": "a calculated one, made by putting other elements into a structure from the Materials Project or the Crystallography Open Database and relaxing it with the learned potential PET-OMat"}, "values": {"mean_charges_e": {"Ca": 1.6, "Bi": 1.84, "O": -1.27, "Br": -0.69}, "charges_of_unlike_sites_e": {"Bi1": 1.87, "Bi2": 1.81, "Bi3": 1.86, "O1": -1.24, "O2": -1.29, "Br1": -0.59, "Br2": -0.78, "Br3": -0.69}, "mean_basin_volumes_Å3": {"Ca": 12.6, "Bi": 19.7, "O": 12.9, "Br": 31.9}}, "ground_state": {"method": "r²SCAN+rVV10", "program": "our DFT code", "energy_above_hull_meV_per_atom": 25, "magnetic_order": "none"}, "run_times": {"this_property": ["Our DFT code, r²SCAN+rVV10 single point with Bader charges (11 atoms, 200 k-points): 28 s on 4 vCPUs (Intel Xeon)."]}}